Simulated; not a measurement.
{"formula": "BaFeO4", "space_group": "Pnma", "property": "relaxed structure and formation energy", "method": {"name": "r²SCAN+U (U = 2.5 eV on Fe)", "program": "dft", "known_error": "On oxides and halides with a U in our tests, it missed measured formation enthalpies by 0.03 eV per atom and volumes by 1% on average. Its competing phases and elements may have used any of our builds. Put on one zero, their energies agreed within 0.13 meV per atom in nine of ten, but about one magnetic run in fifty ended in another state."}, "notes": ["A learned potential took the relaxation's first steps, and DFT finished it. No distortion of lower symmetry was looked for, except any that an order of spins or orbitals brings, so the crystal may be unstable against one.", "The hull is built from a list of measured and predicted phases of these elements, in the same method. Most of those were relaxed by a learned potential and then loosely by DFT, which in a few left the potential's cell as it was.", "The energies of the metals with a U, and of O₂, F₂ and Cl₂, each have a shift that is fitted to measured formation enthalpies.", "A label such as O1 counts that element's sites, in the structure's order.", "The formation energy is relative to bcc Ba, Fe's fitted energy and O₂'s fitted energy.", "In our tests on oxides, the gap in r²SCAN with a U missed measured ones by 0.5 eV on average, and was about as often too wide as too narrow.", "r²SCAN+U can choose the wrong magnetic order, or give one to a crystal that really has none."], "caution": "Some of these results are doubtful; see the notes after them.", "structure": {"cell": {"a": 9.108, "b": 5.465, "c": 7.318}, "sites": [["Ba", "4c", 0.1822, 0.25, 0.1566], ["Fe", "4c", 0.0626, 0.25, 0.6929], ["O", "4c", 0.1933, 0.25, 0.54], ["O", "4c", 0.3971, 0.25, 0.89], ["O", "8d", 0.0843, 0.0079, 0.8244]], "relaxed_in": "r²SCAN+U (U = 2.5 eV on Fe)", "before_relaxation": {"source": "a calculated one from the Materials Project", "space_group": "Pnma", "cell": {"a": 9.197, "b": 5.615, "c": 7.423}, "sites": [["Ba", "4c", 0.1843, 0.25, 0.1573], ["Fe", "4c", 0.0621, 0.25, 0.6895], ["O", "4c", 0.1944, 0.25, 0.5383], ["O", "4c", 0.3976, 0.25, 0.8965], ["O", "8d", 0.0828, 0.0108, 0.8214]]}}, "values": {"formation_energy_eV_per_atom": -1.718, "energy_above_hull_meV_per_atom": 122, "band_gap_eV": 1.92, "gap_is_direct": false, "least_direct_gap_eV": 1.95, "density_g_per_cm3": 4.69, "volume_Å3_per_atom": 15.18, "magnetic_order": "antiferromagnetic", "kind_of_order_is_decided_in_this_method": true, "net_moment_μB_per_formula_unit": 0.0, "dimensions_of_bonding": 3, "is_polar": false, "nearest_neighbours_Å": {"Fe–O": 1.62, "Ba–O": 2.76}, "neighbours": {"Ba": "12 O at 2.76 to 3.30 Å", "Fe": "4 O (1 at 1.62, 1 at 1.63 and 2 at 1.65 Å) [FeO₄ tetrahedron, angles 107 to 115°]", "O1": "1 Fe at 1.63 Å and 3 Ba (1 at 2.81 and 2 at 3.08 Å)", "O2": "1 Fe at 1.62 Å and 3 Ba (1 at 2.76 and 2 at 3.30 Å)", "O3": "1 Fe at 1.65 Å and 3 Ba (1 at 2.81, 1 at 2.83 and 1 at 2.91 Å)"}, "shortest_distances_of_other_pairs_Å": {"Ba–Fe": 3.56}, "lowest_mixture_of_other_formulas": [{"formula": "BaFeO3", "space_group": "R3m", "share_of_atoms": 0.833, "formation_energy_eV_per_atom": -2.208}, {"formula": "O2", "share_of_atoms": 0.167}], "energy_above_that_mixture_meV_per_atom": 122}, "measured": ["Measured: volume 15.08 Å³/atom (diffraction)."], "notes_on_the_results": {"notes": ["Through its 12 O, Ba shares faces with 4 Ba, edges with 6 Ba and 5 Fe, and corners with 2 Fe. Through its 4 O, Fe shares edges with 5 Ba, and corners with 2 Ba.", "No other structure of this formula was found to lie lower.", "Occupations of the d shells' natural orbitals, out of 1 for each spin, with U = 2.5 eV on Fe: Fe, majority 0.99 × 2, 0.60 × 2, 0.59 and minority 0.49 × 3, 0.40, 0.39.", "The electrons with a U may settle in several states, and this is the lowest that a search found in this cell.", "The band gap is indirect, from the zone-boundary point k = (0, 0.5, 0.5) to a point near k = (0.33, 0.5, 0.25). The least direct gap lies at a point near k = (0.25, 0.5, 0.44). Here k is in the reciprocal axes of the conventional cell."]}, "run_times": {"relaxation_and_ground_state": ["The learned potential PET-OMat, first guess at the structure, which DFT may not use (24 atoms): 7 s on 4 vCPUs (AMD EPYC).", "r²SCAN+U single point, 14 runs (24 atoms): from 18 s (24 k-points, light settings) to 44 s (24 k-points, spin-polarised, light settings) on 4 vCPUs (Intel Xeon), summing to 7.5 min.", "r²SCAN+U single point, 17 runs (spin-polarised): from 8 s (48 atoms, 12 k-points, light settings) to 47 s (24 atoms, 120 k-points) on 16 vCPUs, summing to 5.0 min.", "r²SCAN+U search for the lowest filling of the orbitals, 3 runs (24 atoms, 8 k-points, spin-polarised, light settings): 28 s to 3.8 min each on 4 vCPUs (Intel Xeon), summing to 7.3 min.", "r²SCAN+U relaxation (24 atoms, 24 k-points, spin-polarised, 5 steps): 16 s on 16 vCPUs (Intel Xeon).", "r²SCAN+U single point with band energies, 3 runs (24 atoms, 120 k-points, spin-polarised): from 22 s (bands at 10 k-points) to 64 s (bands at 56 k-points) on 16 vCPUs, summing to 2.3 min.", "Together these used 3.0 vCPU-hours."]}}